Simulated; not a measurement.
{"formula": "HoRh", "space_group": "Pm-3m", "property": "Bader charges", "method": {"name": "r²SCAN, with Bader's analysis of the density", "program": "our DFT code", "known_error": "In our tests on ten compounds of lanthanides with 4f in the core, our DFT code's charge on the lanthanide was 0.03 to 0.08 e higher than VASP's, and no other element's differed by more."}, "notes": ["A Bader charge is not an oxidation state: in a salt it's usually smaller, and in an alloy it also counts how the atoms share the space.", "Our own script averages the atoms' charges, and gives any maximum of the density on a bond between two like atoms of a non-metal or metalloid to those atoms.", "Electrons between the atoms, as in an electride, count as an atom's unless the density has a maximum there.", "The remaining notes are on the crystal's structure and ground state.", "Ho is calculated as trivalent, with its 4f electrons held in the core, so their moment and levels are left out. Its PAW file is pslibrary's, regenerated with an added f projector that was set by agreement with VASP."], "structure": {"cell": {"a": 3.381}, "sites": [["Ho", "1a", 0, 0, 0], ["Rh", "1b", 0.5, 0.5, 0.5]], "relaxed_in": "r²SCAN", "starting_structure": "a measured one from the Crystallography Open Database"}, "values": {"mean_charges_e": {"Ho": 1.49, "Rh": -1.49}, "mean_basin_volumes_Å3": {"Ho": 15.1, "Rh": 23.6}}, "ground_state": {"method": "r²SCAN", "program": "our DFT code", "energy_above_hull_meV_per_atom": 0, "magnetic_order_without_4f_moments": "none"}, "run_times": {"this_property": ["Our DFT code, r²SCAN single point with Bader charges (2 atoms, 5,488 k-points): 6 s on 4 vCPUs (AMD EPYC)."]}}